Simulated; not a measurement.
{"formula": "TaSbO5", "space_group": "C2/c", "property": "lattice thermal conductivity", "of": {"temperature_K": 300}, "method": {"name": "the phonons' Boltzmann equation with three-phonon, four-phonon and isotope scattering, and wave-like tunnelling between branches, on forces from r²SCAN", "program": "The DFT code, phono3py 4.13 and FourPhonon 1.3, with our own scripts for the force constants", "known_error": "In our test of r²SCAN near 300 K on 7 crystals with such strongly damped phonons, it was typically a factor of 1.4 from the measured value, and mostly too low."}, "notes": ["The crystal is taken as perfectly ordered, and any mixing of its elements on one kind of site, as in a solid solution, would usually lower the conductivity, and greatly if their masses differ widely.", "The conductivity is a mean over directions, for the perfect lattice as it is at 0 K, whether or not that survives to this temperature.", "The force constants were fitted to the forces in 100 randomly displaced supercells, with Born charges found by perturbation theory with r²SCAN.", "The strongest bonds set the cubic forces' share, which says little of a loosely held atom.", "The carriers' medians are weighted by the heat that each mode carries, and that of the free path needn't be the product of the other two. These medians follow whichever modes still carry the heat, so more scattering can raise them.", "The carriers' speed along a direction is only its part that way, and the figures that name no direction are of the mean.", "Branches are counted from the lowest at each wavevector.", "The phonons' mesh has 630 wavevectors, and a listed mode's share of the heat is that of all its equivalent wavevectors together. The modes nearest Γ also stand for the longer waves that the mesh misses, so their shares, and those of the lowest frequencies, depend on the mesh. The four-phonon rates are sampled at random, so the lifetime and share of a mode that is scattered mostly that way can be far off.", "Tunnelling between branches is in the conductivity, and is left out of the shares of the heat and of the medians.", "An element's sites are numbered in the order in which the structure lists them.", "Wavevectors q are in the reciprocal axes of the conventional cell.", "The values leave out spin–orbit coupling.", "The remaining notes are on the crystal's structure and ground state.", "In a wide-gap oxide of Ti, V, Nb, Ta, Mo or W, the gap in r²SCAN is typically 0 to 15% below the measured edge of absorption, by our tests."], "caution": "Some of these results are doubtful; see the notes after them.", "values": {"conductivity_W_per_m_K": 5.2, "conductivity_by_axis_W_per_m_K": {"a": 8.1, "b": 3.6, "c": 2.2}, "principal_conductivities_W_per_m_K": [2.2, 3.6, 9.7], "isotopically_pure_conductivity_W_per_m_K": 5.2, "conductivity_in_100_nm_grains_W_per_m_K": 4.2, "conductivity_by_axis_within_one_100_nm_grain_W_per_m_K": {"a": 6.5, "b": 2.8, "c": 2.1}, "frequency_below_which_heat_is_carried_in_100_nm_grains_cm-1": {"50%": 121, "90%": 347}, "percent_of_heat_by_the_lowest_three_branches_in_100_nm_grains": 47, "lattice_thermal_diffusivity_mm2_per_s": 2.1, "isochoric_heat_capacity_MJ_per_m3_K": 2.49, "heat_carriers": {"median_free_path_nm": 13, "median_speed_km_per_s": 4.4, "median_lifetime_ps": 2.7, "percent_of_heat_capacity_that_carries_half_the_heat": 1.2}, "heat_carriers_along_the_best_direction": {"median_speed_km_per_s": 4.8, "median_lifetime_ps": 3.0, "percent_of_heat_capacity_that_carries_half_the_heat": 0.69}, "heat_carriers_along_the_worst_direction": {"median_speed_km_per_s": 1.7, "median_lifetime_ps": 0.91, "percent_of_heat_capacity_that_carries_half_the_heat": 4.4}, "frequency_below_which_heat_is_carried_cm-1": {"50%": 103, "90%": 301}, "percent_of_heat_by_frequency_cm-1": {"0 to 50": 20, "50 to 100": 29, "100 to 150": 21, "150 to 200": 12, "200 to 250": 6, "250 to 300": 3, "300 to 350": 2, "350 to 400": 2, "400 to 450": 1, "over 450": 5}, "percent_of_heat_by_branch": {"1": 6, "2": 24, "3": 28, "4": 4, "5": 2, "6": 4, "7 to 42": 32}, "modes_that_carry_the_most_heat": [{"branch": 2, "at": "q = (0, 1/9, 1/7)", "equivalent_wavevectors": 4, "frequency_cm-1": 40, "speed_km_per_s": 7.2, "lifetime_ps": 18, "percent_of_heat": 5.1}, {"branch": 2, "at": "q = (1/5, 1/9, 0)", "equivalent_wavevectors": 4, "frequency_cm-1": 53, "speed_km_per_s": 6.6, "lifetime_ps": 14, "percent_of_heat": 3.6}, {"branch": 2, "at": "q = (1/5, 0, 0)", "equivalent_wavevectors": 2, "frequency_cm-1": 26, "speed_km_per_s": 2.8, "lifetime_ps": 110, "percent_of_heat": 3.1}, {"branch": 3, "at": "q = (1/5, 0, −1/7)", "equivalent_wavevectors": 2, "frequency_cm-1": 59, "speed_km_per_s": 9.0, "lifetime_ps": 9.3, "percent_of_heat": 2.8}, {"branch": 2, "at": "q = (0, 0, 1/7)", "equivalent_wavevectors": 2, "frequency_cm-1": 35, "speed_km_per_s": 7.4, "lifetime_ps": 14, "percent_of_heat": 2.4}, {"branch": 3, "at": "q = (0, 1/9, 0)", "equivalent_wavevectors": 2, "frequency_cm-1": 47, "speed_km_per_s": 7.7, "lifetime_ps": 15, "percent_of_heat": 2.4}, {"branch": 3, "at": "q = (1/5, 1/9, 0)", "equivalent_wavevectors": 4, "frequency_cm-1": 88, "speed_km_per_s": 8.6, "lifetime_ps": 5.4, "percent_of_heat": 2.3}, {"branch": 2, "at": "q = (1/5, 2/9, −1/7)", "equivalent_wavevectors": 4, "frequency_cm-1": 66, "speed_km_per_s": 7.0, "lifetime_ps": 6.6, "percent_of_heat": 1.4}], "heat_capacity_weighted_anharmonic_linewidth_percent_of_frequency": 5.4, "cubic_forces_at_classical_thermal_displacements_percent_of_harmonic": 12, "four_phonon_percent_of_heat_carrying_phonons_scattering": 19, "tunnelling_percent_of_conductivity": 16}, "structure": {"cell": {"a": 8.423, "b": 6.19, "c": 7.207, "beta": 115}, "sites": [["Ta", "4e", 0, 0.4673, 0.25], ["Sb", "4a", 0, 0, 0], ["O", "4e", 0, 0.1252, 0.25], ["O", "8f", 0.0129, 0.313, 0.9568], ["O", "8f", 0.2483, 0.4683, 0.3666]], "relaxed_in": "r²SCAN", "starting_structure": "a calculated one from the Alexandria database"}, "ground_state": {"method": "r²SCAN", "program": "dft", "energy_above_hull_meV_per_atom": 13, "magnetic_order": "none"}, "notes_on_the_results": {"notes": ["The direction of the lowest principal value lies 3° from c.", "The conductivity would be 29% higher without four-phonon scattering, and unchanged in the relaxation-time approximation.", "Our own correction for the longest sound waves, which phono3py's mesh samples poorly, gives 9% of the conductivity.", "The grains' walls are taken to scatter every phonon. The conductivity in grains includes 0.85 W/(m K) of tunnelling, which was calculated again with the walls' scattering added to the modes' widths. The values by axis within one grain include tunnelling.", "Tunnelling isn't calculated again for the mean values without four-phonon scattering and with one isotope of each element, but is held at 0.85 W/(m K).", "By the fitted force constants, the lowest optical mode at Γ is 102 cm⁻¹, with 98% of its kinetic energy on O (51% on O3 and 39% on O2); and the lowest mode of the waves that double the cell, at q = (1, 0, 1/2), is 52 cm⁻¹, with 78% of its kinetic energy on Ta and 14% on O (11% on O2). A mode can be low because its atoms are heavy, so these shares needn't show which atom is held most loosely.", "At 300 K its phonons are strongly damped. Heat then also shifts their frequencies, which is left out, and can change the value by a third or more.", "A separate calculation of its harmonic spectrum, by frozen waves, found no imaginary mode at its own wavevectors.", "The remaining notes are on the crystal's structure and ground state.", "The crystal lies 13 meV per atom above another structure of this formula, one from our own calculations in space group Cc."]}, "run_times": {"this_property": ["Drawing of randomly displaced supercells: 2 s on 4 vCPUs (AMD EPYC).", "r²SCAN single point, 46 runs: from 11 s (42 atoms, 4 k-points) to 38 s (70 atoms, 4 k-points) on 4 vCPUs (AMD EPYC), summing to 17 min.", "r²SCAN single point, 58 runs: from 9 s (56 atoms, 2×2×2 k-mesh) to 19 s (70 atoms, 12 k-points) on 16 vCPUs, summing to 11 min.", "r²SCAN DFPT permittivity and Born charges with their ground state (14 atoms, 60 k-points, further k-points of its own for the field's response): 13 s on 16 vCPUs (AMD EPYC).", "phono3py and FourPhonon, phonon Boltzmann transport with three-phonon scattering and randomly sampled four-phonon processes, after a fit of force constants to given forces (14 atoms, 630 three-phonon q-points): 7.1 min on 16 vCPUs (AMD EPYC).", "Together these used 6.1 vCPU-hours."]}}